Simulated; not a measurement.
{"formula": "Al2SiO5", "space_group": "P-1", "property": "point defect", "of": {"defect": "Ti on Al's site", "site": ["Al", "2i", 0.4504, 0.7028, 0.6988]}, "method": {"name": "r²SCAN supercell at one k-point, searched from several starting structures in PBEsol, relaxed in VASP, given its energies by single points in our DFT code, corrected for its size, and set against HSE06's band edges, with VASP's changes of energy in a larger supercell of 224 atoms", "program": "VASP 6.6.1 for the supercells' structures, with our DFT code for their energies, our DFT code for the band edges and the permittivity, and pydefect 0.10.1 for the correction", "known_error": "Twenty-nine levels of Ti to Cu, nearly all in tetrahedral semiconductors, were 0.2 eV from measured ones on average, but both in gaps of over 3.5 eV were 0.8 too high; formation energies were 0.5 eV off for Schottky and Frenkel pairs, nearly all in halides, and a like calculation of neutral oxygen vacancies was 0.8 eV off; those tests had no larger supercell. All those tests but the oxygen vacancies' had VASP's energies for the supercells, and not our DFT code's. The cells weren't relaxed again in our DFT code, which would usually change the energies only slightly. A capture's relaxation and emission peak are more sensitive to that."}, "notes": ["Where Ti has a partly filled d or f shell, its levels are less sure, since r²SCAN misplaces such a shell.", "The remaining notes are on the crystal's structure and ground state.", "The gap in r²SCAN is typically 20 to 30% too narrow, by our tests."], "caution": "Some of these results are doubtful; see the notes after them.", "values": {"host_band_gap_eV": 7.7, "stable_charges": [1, 0, -1], "transition_levels": [{"charges": "+1/0", "above_valence_band_eV": 3.91, "below_conduction_band_eV": 3.79}, {"charges": "0/-1", "above_valence_band_eV": 6.21, "below_conduction_band_eV": 1.48}], "formation_energy_with_fermi_level_at_valence_band_top_eV": {"+1": -3.36, "0": 0.54, "-1": 6.76, "-2": 14.84, "-3": 22.41}, "formation_energy_with_fermi_level_in_mid_gap_eV": 0.49, "growth_for_these_energies": {"favours_the_defect": "most", "chemical_potentials_from_elements_at_0_K_eV": {"Ti": -1.32, "Al": -1.7}, "in_equilibrium_with": ["solid SiO₂ from the Materials Project", "solid Ti₂O₃ from the Materials Project"]}, "unpaired_electrons": {"+1": 0, "0": 1, "-1": 2}, "capture_of_a_carrier": {"charge_before": 0, "captures": "hole", "zero_phonon_line_eV": 3.91, "relaxation_energy_eV": 1.14, "mean_phonon_energy_meV": 93, "huang_rhys_factor": 12.2, "classical_barrier_to_nonradiative_capture_eV": 1.69, "emission_peak_if_radiative_eV": 2.77, "emission_width_at_300_K_eV": 0.79}}, "structure": {"cell": {"a": 5.572, "b": 7.126, "c": 7.851, "alpha": 74, "beta": 89.98, "gamma": 78.88}, "sites": [["Al", "2i", 0.042, 0.3246, 0.296], ["Al", "2i", 0.1405, 0.9004, 0.3864], ["Al", "2i", 0.3357, 0.1115, 0.083], ["Al", "2i", 0.4504, 0.7028, 0.6988], ["Si", "2i", 0.2065, 0.7037, 0.065], ["Si", "2i", 0.3106, 0.2912, 0.6684], ["O", "2i", 0.0344, 0.2911, 0.0533], ["O", "2i", 0.0711, 0.2823, 0.5547], ["O", "2i", 0.1392, 0.8785, 0.6307], ["O", "2i", 0.1669, 0.8914, 0.1524], ["O", "2i", 0.2558, 0.4983, 0.2309], ["O", "2i", 0.2555, 0.501, 0.7249], ["O", "2i", 0.3192, 0.1223, 0.3151], ["O", "2i", 0.3711, 0.1094, 0.8532], ["O", "2i", 0.4352, 0.7167, 0.9354], ["O", "2i", 0.4549, 0.7249, 0.4546]], "relaxed_in": "r²SCAN", "starting_structure": "a measured one from the Crystallography Open Database"}, "ground_state": {"method": "r²SCAN", "program": "our DFT code", "energy_above_hull_meV_per_atom": 0, "magnetic_order": "none"}, "notes_on_the_results": {"notes": ["Charges from +1 to −3 were calculated, in a supercell of 96 atoms whose images lie 9.6 Å apart. There, at one mean-value k-point, away from Γ, VASP relaxed 130 defect structures with PBEsol, and then, with r²SCAN, the best at each charge that the defect held. A relaxation stops, often at its first step in the second functional, once it is predicted to gain under 4 meV more in the first or 8 meV in the second, and that gain is counted. One that runs out of steps may have up to 50 meV left. The size correction (after Kumagai and Oba) uses a static permittivity of 7.7 to 8.3 by axis. Each of three sites of Al had its own search through the charges. The numbers here are for the site Al4, on which the defect costs least in r²SCAN, to within 0.05 eV, at a charge of 0. Of the four sites that Al has, only three were calculated.", "Aligned by the mean electrostatic potential, HSE06's valence-band top lies 0.93 eV below r²SCAN's, and its conduction-band bottom 0.14 eV above r²SCAN's, whose gap is 6.63 eV with the supercell's settings. Unless it is said below, a deep level stays put while those edges move, so its depth changes by that edge's shift.", "The formation energies and levels are from single points in our DFT code with r²SCAN, at the same k-point, on the structures that VASP relaxed: the perfect cell's and the defect's at charges of +1, 0, −1, −2 and −3. The elements' energies are our DFT code's too, as the chemical potentials are. The structures, the spins, the orbitals that decide which states count, the changes in the larger supercell and the relaxation that follows a capture are VASP's. So are r²SCAN's own gap and band edges above, and the energy by which the perfect crystal traps a carrier, which therefore compares only roughly with the energies here. Any other structure's energy is VASP's, plus the two codes' difference at the nearest of those charges.", "With r²SCAN, VASP also relaxed the states that are stable or nearly so in a larger supercell, of 224 atoms whose images lie 13.2 Å apart, and corrected them likewise. That changed their energies by −0.01 eV at +1, −0.01 eV at 0, +0.02 eV at −1 and −0.04 eV at −3. The results include those changes, while the structures, the relaxation that follows a capture and any other state's energy are the first cell's. Counting from the valence-band top, the first cell alone gave (+1/0) at 3.90 eV; (0/−1) at 6.19 eV.", "At a charge of +1, it has 6 O at 1.91 to 1.99 Å, where Al had 6 O at 1.88 to 1.94 Å. At a charge of 0, with one unpaired electron and 96% of the atoms' spin on one Ti, it has 6 O at 1.99 to 2.05 Å, where Al had 6 O at 1.88 to 1.94 Å. At a charge of −1, with two unpaired electrons and 97% of the atoms' spin on one Ti, it has 6 O at 2.07 to 2.14 Å, where Al had 6 O at 1.88 to 1.94 Å.", "At a charge of 0 the defect can capture a hole from the valence-band top, which frees 3.91 eV. The atoms then move, by 1.2 amu^½ Å in mass-weighted distance, and give 1.14 eV to phonons, so the emission peaks at 2.77 eV. Of that relaxation, 0.44 eV is the correction for the cell's size, mostly for the ions' polarisation beyond it. The motion and its forces are only those within the cell. By the forces that set off that motion, the phonons' mean energy is 93 meV, and so the Huang–Rhys factor is 12. That makes the band 0.76 eV wide at half its height in the cold, and 0.79 eV at 300 K. The two states' parabolas cross 1.7 eV up, which is the classical barrier to capture without light. Any error in HSE06's gap passes into these energies. Stiff modes rule the phonons' mean energy, so the Huang–Rhys factor is a lower bound. This isn't the light of a transition within Ti's own d or f shells, which wasn't calculated. The hole is taken from its band's edge, though by this method it first traps itself in this crystal, by 0.80 eV, which would lower the zero-phonon line by as much. In our tests in GaN, this method's emission peaks were 0.15 to 0.9 eV too low.", "The levels on the other sites are only for information, and are from r²SCAN's energies in the first supercell, counted from HSE06's valence-band top. On Al3 it costs 0.16 eV more in mid-gap, and has (+1/0) at 4.11 eV; (0/−1) at 6.35 eV. On Al1 it costs 0.17 eV more in mid-gap, and has (+1/0) at 3.97 eV; (0/−1) at 6.21 eV.", "O₂ is taken as no richer than at 1000 K and 1 bar, and all else is at 0 K. With the Fermi level less than 3.36 eV above the valence-band top, or less than 0.94 eV below the conduction-band bottom, its energy is below zero, so it would form until it had pushed the Fermi level back.", "The size correction reaches 2.1 eV in the first supercell, so the energy at a charge of −3 is less sure. Each charge's spin was chosen at a k-point that splits degenerate levels, and in PBEsol unless another came close there, so a higher one may be the true one. Only the nearest neighbours are listed, so longer bonds may be left out. An element's sites are numbered in the order in which the structure lists them. HSE06 often makes so wide a gap too narrow, by a few tenths of an eV or, in the widest, by over 2 eV, so levels may lie further from one edge or both than is given, and one just inside the true gap may be missed. The edges' error also passes into the formation energies of charged states, and of those with a shallow or localised carrier."]}, "run_times": {"this_property": ["Our DFT code, r²SCAN single point (32 atoms, 36 k-points): 6 s on 16 vCPUs (AMD EPYC).", "Our DFT code, HSE06 single point with band energies (32 atoms, 24 k-points, bands at 5 k-points): 2.2 min on 16 vCPUs (AMD EPYC).", "Our DFT code, r²SCAN single point with band energies (32 atoms, 72 k-points, bands at 4 k-points): 13 s on 16 vCPUs (AMD EPYC).", "Our DFT code, r²SCAN DFPT Γ-point phonons, permittivity and Born charges with their ground state (32 atoms, 36 k-points, further k-points of its own for the field's response): 88 s on 16 vCPUs (AMD EPYC).", "pydefect, finite-size charge corrections, 138 runs: 2 to 3 s each on 4 vCPUs, summing to 5.3 min.", "Our DFT code, r²SCAN single point, 6 runs (96 atoms, 1 k-point): from 21 s to 2.2 min (spin-polarised) on 4 vCPUs (Intel Xeon), summing to 9.4 min.", "Its runs, timed or not, include those on the perfect crystal, and any on an element, but not those behind its hull of competing phases."]}}